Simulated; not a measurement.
{"formula": "Li4CuOsO6", "space_group": "C2", "property": "orbital make-up of the electronic states", "method": {"name": "r²SCAN+U (U = 3 eV on Cu), with Löwdin's projections of the states", "program": "our DFT code", "known_error": "In our tests on eleven compounds of Cr to Ni, VASP's U, which acts on other orbitals than our DFT code's, gave the d states 1 to 9 points more of the valence edge, in one made the lowest empty state another band's, and moved the d states' centre up by up to 0.4 eV and the anion's p down by up to 0.6 in the five where those were compared, while another choice of orbitals often changes a share by 10 to 60% of itself."}, "notes": ["Our DFT code projects the states on free atoms' orbitals, made orthogonal by Löwdin's method, and our own script averages over energy, so counts and shares are approximate.", "A shell's centre is the mean energy of the middle 80% of its filled states, over all its element's atoms, and its marks are the means around their 10% and 90% points. Its count includes its share of the bonds, so a formally empty shell has one too.", "What a shell has below the lowest energy that is counted, as in the 2s bands of N, O and F, is left out, so its count can be short.", "Energies are from the valence-band top, and states are counted down to −12 eV. A shell may have gaps between its marks, so its centre is a mean and needn't be a level. Weight in a distant band can pull a mark far out, and the centre too.", "The U lowers the filled states of the shell that it acts on and raises the empty ones, so these figures depend on its size.", "The shares of the highest filled and the lowest empty state are means over any states that are degenerate with them. Those within 0.3 eV can differ, since a flatter band nearby can outweigh that state.", "The rest of the states lies in shells that aren't named, such as most elements' outer s, or in no orbital, as between the atoms. Most metals' empty p shells aren't projected on, so their neighbours' counts and shares take in part of that weight.", "These states are calculated without spin–orbit coupling, which would split Os 5d.", "The remaining notes are on the crystal's structure and ground state.", "The magnetic orders were compared without spin–orbit coupling, which is strong on Os, and can change which is lowest.", "r²SCAN+U can choose the wrong magnetic order, or give one to a crystal that really has none."], "caution": "The crystal's structure or ground state is in some doubt; see the notes after the results.", "values": {"filled_shells": {"Cu 3d": {"electrons_per_atom": 9.2, "centre_eV": -3.82, "lower_mark_eV": -6.0, "upper_mark_eV": -1.5}, "Os 5d": {"electrons_per_atom": 5.1, "centre_eV": -5.34, "lower_mark_eV": -7.0, "upper_mark_eV": -0.2}, "O 2p": {"electrons_per_atom": 5.1, "centre_eV": -3.66, "lower_mark_eV": -6.6, "upper_mark_eV": -1.4}}, "shares_within_0.3_eV_of_the_valence_band_top_percent": {"O 2p": 48, "Os 5d": 43, "Cu 3d": 5, "the rest": 4}, "shares_within_0.3_eV_of_the_conduction_band_bottom_percent": {"O 2p": 48, "Os 5d": 46, "Cu 3d": 2, "the rest": 4}, "shares_of_the_highest_filled_state_percent": {"O 2p": 51, "Os 5d": 41, "Cu 3d": 5, "the rest": 3}, "shares_of_the_lowest_empty_state_percent": {"Os 5d": 48, "O 2p": 44, "Cu 3d": 2, "the rest": 6}}, "structure": {"cell": {"a": 5.308, "b": 8.613, "c": 5.177, "beta": 113.66}, "sites": [["Li", "2a", 0, 0, 0], ["Li", "2a", 0, 0.3227, 0], ["Li", "2a", 0, 0.6609, 0], ["Li", "2b", 0, 0.1517, 0.5], ["Cu", "2b", 0, 0.8272, 0.5], ["Os", "2b", 0, 0.4855, 0.5], ["O", "4c", 0.2338, 0.4873, 0.2844], ["O", "4c", 0.2254, 0.6519, 0.7338], ["O", "4c", 0.2267, 0.3388, 0.7525]], "relaxed_in": "r²SCAN+U (U = 3 eV on Cu)", "starting_structure": "a calculated one from the Open Quantum Materials Database"}, "ground_state": {"method": "r²SCAN+U", "program": "our DFT code", "energy_above_hull_meV_per_atom": 28, "magnetic_order": "antiferromagnetic"}, "notes_on_the_results": {"notes": ["The remaining notes are on the crystal's structure and ground state.", "The electrons with a U may settle in several states, and this is the lowest that a search found in this cell.", "The crystal has moments on Os, which has no U, and in our tests on such compounds so narrow a gap in r²SCAN+U was typically a seventh of HSE06's."]}, "run_times": {"this_property": ["Our DFT code, r²SCAN+U single point with density of states (24 atoms, 147 k-points, 1,014-point k-mesh for the density of states, spin-polarised): 2.4 min on 16 vCPUs (Intel Xeon)."]}}